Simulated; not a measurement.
{"property": "capture of carriers at a defect's level", "host": "tetragonal SrTiO₃", "formula": "SrTiO3", "space_group": "I4/mcm", "defect": "a vacancy of Ti", "symbol": "v_Ti", "level": "(-3/-4)", "series": ["Capture at the levels of v_Ti in tetragonal SrTiO₃", "Capture at the (-3/-4) level of v_Ti in tetragonal SrTiO₃, alone and with a neighbouring defect", "Capture at the (-3/-4) level of defects on a site of Ti in tetragonal SrTiO₃", "Capture at the (-3/-4) level of a vacancy on a cation's site, in several hosts"], "method": "Every value is calculated by DFT, and not measured, in our plane-wave PAW DFT code. Each is under its method's name: the screened hybrid HSE06; DD-r²SCAN, which is r²SCAN with a share of 1/ε∞ = 0.177 of unscreened exact exchange; the middle-range hybrid HISS; or plain r²SCAN, whose gap is too narrow. The cell has 130 sites, on r²SCAN's lattice, with one mean-value k-point and smooth cutoffs centred on 510 eV (HSE06 and HISS) and 540 eV (DD-r²SCAN and r²SCAN). Each charge's start came from a search of many sites, shapes and spins in r²SCAN and HSE06, on an earlier build. HSE06 relaxed those starts. To find two states that a downhill path joins, one charge's structure is then given the other charge and relaxed. Each method relaxed both states at those spins, and followed each along the line through the minima, with closed shells kept unpolarised. Lower electronic states were searched for at both minima's structures, and not at the other points. The points take a looser SCF tolerance than the default, which moved a test's energy by under 0.2 meV. Where the carrier leaves its orbital on the defect, the difference of the two curves is extended as a straight line. Levels have Kumagai and Oba's correction (Phys. Rev. B 89, 195205), and count from that method's own band edges. The ions beyond the cell are added, as a second vibration that a point charge displaces, to the relaxation energies, Huang–Rhys factors, light, barriers and cross-sections. Cross-sections follow Alkauskas, Yan and Van de Walle (Phys. Rev. B 90, 075202), on each method's anharmonic curves. All take HSE06's electron–phonon coupling with the bands within 26 meV of the edge, uncorrected for the cell's charge, and a point charge's Sommerfeld factor at HSE06's harmonic mean mass. That analysis is by our own code. There is no spin–orbit coupling, dispersion term, vibrational entropy or narrowing of the gap by vibrations.", "lab_check": {"result": "This kind missed most of the marks that were set before it was compared with measurements. Only its levels passed. The figures are HSE06's, mostly for Si, Ge and GaN, and no gate oxide or silicon nitride was checked.", "levels": "Passed in HSE06 and DD-r²SCAN, and missed in the other two. 55 of 57 were found, and missed by 0.13 eV on average (10% of the gap), and by up to 0.67. DD-r²SCAN's missed by 0.13, HISS's by 0.18 and r²SCAN's by 0.28. Differences within a host missed by 0.14 eV, which is 90% of their mean size, though those over 0.2 eV had the right sign in 93% of pairs. The only three in oxides (Ga₂O₃ and ZnO) were all about 0.4 eV too shallow (34 to 71% of their depth). HSE06's gaps of GaN and AlN are 8% too narrow, and the other hybrids' 5 to 16% too wide. Oxides' gaps may be further off.", "relaxation_energies": "Missed. 20 were too large by 0.17 eV on average (53% of the measured mean), as an offset and not a factor, and the other hybrids' were larger still. In GaN about 0.07 eV of that comes from how the measured ones are defined. Changes within a host were good to 28%, and those over 0.1 eV had the right sign in 96% of pairs. Ten phonon energies were 37% too low, largely as they leave out the ions beyond the cell.", "light": "Missed. All 16 energies were too low, by 0.45 eV on average (17%; DD-r²SCAN's missed by 12% and HISS's by 11%) and by up to 1.3 in ZnO, though changes over 0.2 eV within a host all had the right sign. Ten widths in GaN were within 11% on average, but their order was unreliable.", "cross_sections": "Missed badly. 30 of 44 got a value. The 16 that release under three times their relaxation energy were off by a median factor of 10, and by up to 10⁵. The other 14 were off by a median factor of about 6,000, and by up to 10¹⁰ or more, nearly all too low, as were all 7 at attractive centres.", "barriers": "Missed. The cross-sections' own had a value for only 11, which missed by 0.02 eV on average, or as much as their size. Of the 16 classical barriers on the curves, 8 were under 0.1 eV, and the rest were 0.12 to 2.3 eV. So a high barrier or a small cross-section here doesn't show that the real capture is slow."}, "known_error": "A random sample, of 69 levels of 25 defects, was repeated in HSE06 in a cell about twice as large, at one k-point. In gaps over 2 eV the levels moved by 0.3% of the gap on average, the relaxation energies by 1.5% of their mean and the barriers by 5% of theirs. In narrower gaps those were 1.3%, 7% and 27%, the last mostly in a few cases. Cross-sections typically moved under twofold, but at worst by over 10⁵ (in Ge). By the later, fuller set of those repeats, about one in nine distances between the minima, and one in seven Huang–Rhys factors, moved by 10% or more. Searching 26 crossings in all coordinates changed their barriers by about 20% of their mean, and lowered 5 by over 0.1 eV. In a small cell, VASP's HSE06 repeated 172 sums of the two relaxation energies to 0.3% of their mean in the wider gaps, and to 0.5% in the narrower. In one more it ended in another electronic state, and was 55% higher. A barrier that rests on an extended curve is rough. Searching 61 defects again, with three times the random moves, found a lower state at 7 of their 183 stable charges (4%).", "definitions": "Q is the mass-weighted distance along the straight line from the higher charge's minimum (x = 0) to the lower's (x = 1). A charge's relaxation energy is its energy at the other's structure above its own minimum. Its phonon energy is from the cell's curvature along Q about that minimum, and its Huang–Rhys factor counts the phonons in its relaxation. A barrier on the curves is the least classical energy at which the two states meet, with the carrier at its band's edge. Tunnelling or a crossing off the line can make a real activation energy far lower, and a repulsive centre's field adds to it. Marcus's is (released − λ)²/4λ, for the mean relaxation energy λ, where the two are within twofold. A capture is inverted if it releases more than the final charge's relaxation energy. Light's energies are vertical ones, between the level and that band's edge. They're given where they lie in the gap and both charges keep the carrier on the defect, and don't show that it glows. A width is at half height, for a Gaussian. It takes one vibration along the line for all those in the cell, and so is narrower than they would give wherever soft and stiff ones both take part. A cross-section is for direct capture by many phonons alone, into one final structure, and is the coefficient over √(3kT/m), with the density-of-states mass. It leaves out capture through excited or hydrogen-like states, other vibrations, Auger capture and light, so a real one can be far larger. The carrier is taken to be in its band, though many oxides trap holes by themselves. A host's atom between the sites, with an empty site beside it, has sometimes just swung aside by about 1 Å, with its bonds whole. A small v is a vacancy.", "notes_with_values_in_HSE06_unless_they_name_another_method": ["This host has a very soft polar vibration, so its values depend more than most on the cell and the lattice.", "Some of these results are doubtful; see the notes after them."], "band_gap_eV": {"HSE06": 3.35, "DD-r²SCAN": 3.75, "HISS": 4.06, "r²SCAN": 2.3}, "level_above_valence_band_eV": {"HSE06": 0.56, "DD-r²SCAN": 0.79, "HISS": 1.01, "r²SCAN": -0.04}, "distance_between_the_minima_u½Å": {"HSE06": 3.47, "DD-r²SCAN": 3.38, "HISS": 3.57, "r²SCAN": 2.97}, "longest_move_of_an_atom_Å": {"HSE06": 0.31, "DD-r²SCAN": 0.26, "HISS": 0.27, "r²SCAN": 0.24}, "part_of_each_relaxation_energy_from_ions_beyond_the_cell_eV": 0.31, "states": [{"charge": -3, "net_spin_μB": 1, "structure_in_HSE06": "A 6-fold site of Ti is empty.", "relaxation_is_a_rough_one_from_an_extended_curve_in": "HSE06, DD-r²SCAN, HISS and r²SCAN", "relaxation_energy_eV": {"HSE06": 1.48, "DD-r²SCAN": 1.53, "HISS": 1.68, "r²SCAN": 1.25}, "phonon_energy_meV": {"HSE06": 30, "DD-r²SCAN": 31, "HISS": 32, "r²SCAN": 29}, "Huang_Rhys_factor": {"HSE06": 42.0, "DD-r²SCAN": 43.0, "HISS": 47.0, "r²SCAN": 36.0}}, {"charge": -4, "net_spin_μB": 0, "structure_in_HSE06": "A 6-fold site of Ti is empty.", "relaxation_energy_eV": {"HSE06": 1.77, "DD-r²SCAN": 1.76, "HISS": 1.9, "r²SCAN": 1.47}, "phonon_energy_meV": {"HSE06": 32, "DD-r²SCAN": 34, "HISS": 34, "r²SCAN": 33}, "Huang_Rhys_factor": {"HSE06": 49.0, "DD-r²SCAN": 46.0, "HISS": 50.0, "r²SCAN": 38.0}}], "electron_capture": {"reaction": "v_Ti(-3) + e⁻ → v_Ti(-4)", "centre": "repulsive", "energy_released_eV": {"HSE06": 2.8, "DD-r²SCAN": 2.96, "HISS": 3.05, "r²SCAN": 2.34}, "Marcus's_barrier_eV": {"HSE06": 0.21, "DD-r²SCAN": 0.26, "HISS": 0.22, "r²SCAN": 0.18}, "emitted_light_eV": {"HSE06": 1.03, "DD-r²SCAN": 1.2, "HISS": 1.14, "r²SCAN": 0.88}, "its_width_at_0_K_eV": {"HSE06": 0.65, "DD-r²SCAN": 0.64, "HISS": 0.65, "r²SCAN": 0.63}, "direct_multiphonon_cross_section_at_300_K_cm²": {"HSE06": 3.4e-18, "DD-r²SCAN": 8.3e-19, "HISS": 1.3e-18, "r²SCAN": 6.3e-18}, "its_range_among_the_hybrids_in_decades": 0.6, "in_HSE06": {"coupling_eV_per_u½Å": 0.019, "coupling_taken_at": "v_Ti(-3)", "Sommerfeld_factor_at_300_K": 0.58, "coefficient_at_300_K_cm³_per_s": 3.9e-11, "cross_section_cm²": {"150 K": 9.6e-19, "450 K": 8e-18}, "its_activation_energy_near_300_K_eV": 0.06}}, "hole_capture": {"reaction": "v_Ti(-4) + h⁺ → v_Ti(-3)", "centre": "attractive", "energy_released_eV": {"HSE06": 0.56, "DD-r²SCAN": 0.79, "HISS": 1.01, "r²SCAN": -0.04}, "barrier_rests_on_an_extended_curve_in": "HSE06, DD-r²SCAN, HISS and r²SCAN", "barrier_on_the_curves_eV": {"HISS": 0.08}, "Marcus's_barrier_eV": {"HSE06": 0.18, "DD-r²SCAN": 0.11, "HISS": 0.08, "r²SCAN": 0.36}, "absorbed_light_that_frees_the_carrier_eV": {"HSE06": 2.33, "DD-r²SCAN": 2.55, "HISS": 2.91, "r²SCAN": 1.43}, "doubts_on_the_cross_section": "The coupling along the line is very weak, as it is where symmetry forbids it, so other vibrations, or a band just past the edge, may carry the capture. An attractive centre often captures much faster through its hydrogen-like states.", "direct_multiphonon_cross_section_at_300_K_cm²": {"HSE06": 2.9e-19, "DD-r²SCAN": 2.6e-18, "HISS": 5.8e-18, "r²SCAN": 1.2e-22}, "its_range_among_the_hybrids_in_decades": 1.3, "in_HSE06": {"coupling_eV_per_u½Å": 0.001, "coupling_taken_at": "v_Ti(-3)", "Sommerfeld_factor_at_300_K": 2.5, "coefficient_at_300_K_cm³_per_s": 1.9e-12, "cross_section_cm²": {"150 K": 4.1e-20, "450 K": 7.5e-19}, "its_activation_energy_near_300_K_eV": 0.07}}, "agreement_between_methods": {"the_level_lies": {"in the gap's lower half": "HSE06, DD-r²SCAN and HISS", "outside the gap": "r²SCAN"}, "the_lower_barrier_on_the_curves_is": {"neither, within 0.05 eV or both too high": "HSE06", "the hole's": "DD-r²SCAN and HISS", "the electron's": "r²SCAN"}, "the_electron's_capture_is": {"inverted": "HSE06, DD-r²SCAN, HISS and r²SCAN"}, "the_hole's_capture_is": {"not inverted": "HSE06, DD-r²SCAN, HISS and r²SCAN"}, "range_of_λ_among_the_hybrids_as_percent_of_its_mean": 10}, "atoms_in_HSE06": {"orbital_that_takes_the_carrier": "By Löwdin's projections at x = 0.5 and one k-point, which can make like atoms differ, it has 52% on O6 (mostly p) and 26% on O8 (mostly p), and 8% on the half of the atoms that is furthest from the defect.", "bonds_and_near_distances_that_change_most_Å_from_-3_to_-4": ["O6–O8 2.32 → 2.69", "O6–Sr7 3.047 → 2.689", "Sr8–O6 3.019 → 2.738", "Ti1–O9 1.859 → 2.053", "O7–Sr9 2.997 → 2.807", "Ti1–O6 1.942 → 1.757", "Sr6–O10 2.840 → 2.990", "O6–O2 3.153 → 3.004", "O6–O5 2.913 → 3.038", "O2–O3 3.060 → 3.007"], "shortest_distances_between_a_vacancy's_neighbours_Å": ["O–O 2.91 → 3.04 (2.76 in the perfect crystal)", "O–O 2.98 → 2.98 (2.77 in the perfect crystal)", "O–O 2.98 → 2.98 (2.77 in the perfect crystal)", "O–O 2.99 → 2.98 (2.77 in the perfect crystal)", "O–O 2.99 → 2.99 (2.76 in the perfect crystal)", "O–O 3.02 → 3.00 (2.77 in the perfect crystal)"], "columns": "atom | place at x = 0, in Å from the defect's middle | move to x = 1, in Å | moments at x = 0 and 1, in μB | Bader charges likewise", "nearest_atoms": ["O1 | 0.04 0.00 -2.11 | 0.06 0.02 -0.01 | 0.01 0.00 | -1.25 -1.26", "O2 | 1.32 -1.66 0.07 | 0.09 0.06 0.04 | 0.01 0.00 | -1.24 -1.25", "O3 | 1.61 1.39 0.06 | -0.02 0.01 0.02 | 0.00 0.00 | -1.25 -1.25", "O4 | -0.08 -0.04 2.14 | -0.03 0.01 0.00 | 0.01 0.00 | -1.24 -1.25", "O5 | -1.36 1.66 -0.06 | -0.03 -0.06 -0.01 | 0.00 0.00 | -1.23 -1.25", "O6 | -1.80 -1.22 0.02 | 0.22 -0.21 -0.04 | 0.67 0.00 | -0.91 -1.25", "Sr1 | -0.01 2.54 1.84 | 0.01 0.01 0.01 | 0.00 0.00 | 1.63 1.63", "Sr2 | 2.59 -0.07 1.86 | 0.02 0.01 0.00 | 0.00 0.00 | 1.63 1.63", "Sr3 | 0.02 2.58 -1.88 | 0.00 -0.01 0.00 | 0.00 0.00 | 1.63 1.63", "Sr4 | 2.60 -0.05 -1.87 | 0.02 0.00 0.01 | 0.00 0.00 | 1.63 1.63", "Sr5 | -2.68 0.02 -1.91 | 0.06 -0.04 0.05 | 0.00 0.00 | 1.63 1.63", "Sr6 | -2.70 0.00 1.94 | 0.07 -0.04 -0.08 | 0.00 0.00 | 1.63 1.63", "Sr7 | 0.00 -2.71 -1.94 | -0.02 0.06 0.10 | 0.01 0.00 | 1.63 1.63", "Sr8 | -0.01 -2.72 1.93 | -0.02 0.06 -0.07 | 0.01 0.00 | 1.63 1.63", "Ti1 | -2.78 -2.90 -0.04 | 0.03 0.16 0.01 | -0.02 0.00 | 2.37 2.35", "O7 | -1.21 -3.95 0.00 | -0.09 -0.15 -0.02 | 0.01 0.00 | -1.36 -1.38", "O8 | -4.11 -1.46 0.07 | -0.16 -0.05 0.04 | 0.26 0.00 | -1.25 -1.38", "O9 | -4.04 -4.25 0.12 | -0.06 -0.03 0.03 | 0.00 0.00 | -1.35 -1.38", "O10 | -5.54 -0.01 1.98 | -0.08 -0.01 0.01 | 0.00 0.00 | -1.36 -1.36", "Sr9 | -2.75 -5.59 -1.99 | -0.01 0.04 0.04 | 0.00 0.00 | 1.62 1.62", "O11 | -6.91 -1.30 -0.03 | -0.08 0.01 -0.04 | 0.02 0.00 | -1.37 -1.37"]}, "curves_in_HSE06": {"columns": "x | Q in u½Å | the cell's energy in eV above its own minimum, of v_Ti(-3) | of v_Ti(-4). Brackets mark a point that the curve leaves out, as one charge's electrons are changing their state there or before it, and a dash one that wasn't obtained.", "points": ["-1.27 | -4.42 | 2.622 | (6.775)", "-0.96 | -3.33 | 1.419 | (5.367)", "-0.65 | -2.25 | 0.618 | 3.911", "-0.34 | -1.18 | 0.162 | 2.604", "0.00 | 0.00 | 0.000 | 1.458", "0.25 | 0.87 | 0.077 | 0.825", "0.50 | 1.73 | 0.287 | 0.369", "0.75 | 2.60 | (0.554) | 0.093", "1.00 | 3.47 | (0.643) | 0.000", "1.31 | 4.54 | (0.782) | 0.142", "1.63 | 5.66 | (1.218) | 0.604", "1.96 | 6.79 | – | 1.407", "2.29 | 7.95 | – | 2.614"]}, "host_crystal": {"primitive_cell_Å": ["-5.5178 0.0000 0.0000", "0.0000 -5.5178 0.0000", "2.7589 2.7589 3.9129"], "supercell_matrix": [[-2, 1, 0], [-1, -1, 1], [2, 1, 3]], "nearest_image_Å": 12.3, "means_over_directions_in_r²SCAN": {"optical_permittivity": 5.65, "static_permittivity": 335.0, "mean_longitudinal_optical_phonon_meV": 91}, "masses_of_one_band_and_valley_in_HSE06": {"electron": {"density_of_states": 1.0, "harmonic_mean": 0.59}, "hole": {"density_of_states": 3.2, "harmonic_mean": 1.2}}}, "notes_on_the_results": {"notes_with_values_in_HSE06_unless_they_name_another_method": ["v_Ti(-3) is never the lowest charge (a negative U), by at least 0.64 eV: 0 and -4 are equal at 1.19 eV from the valence band's edge.", "In r²SCAN the level lies outside the gap, so one of the two charges would give up its carrier to a band.", "With no defect, this host traps two holes in HSE06 as an O–O bond, and this level is little deeper than that, if at all. ", "In the search for starts, HSE06's perfect cell of this host gained energy by distorting, and a defect's two charges may take unequal parts of that gain."]}, "run_times": ["HSE06 relaxation and search for lower electronic states in our DFT code, 3 runs (129 atoms): 25 to 49 s each on one H100.", "HSE06 in our DFT code: both charges' relaxations, the points of both curves, and the searches for lower electronic states (129 atoms): 160 s on one H100.", "HSE06 relaxation of the perfect supercell, and band edges in the primitive cell, in our DFT code (130 atoms): 22 s on one H100.", "HSE06 electron–phonon couplings with the band edges in our DFT code (129 atoms): 83 s on one H100.", "DD-r²SCAN in our DFT code: both charges' relaxations, the points of both curves, and the searches for lower electronic states (129 atoms): 211 s on one H100.", "DD-r²SCAN relaxation of the perfect supercell, and band edges in the primitive cell, in our DFT code (130 atoms): 32 s on one H100.", "HISS in our DFT code: both charges' relaxations, the points of both curves, and the searches for lower electronic states (129 atoms): 225 s on one H100.", "HISS relaxation of the perfect supercell, and band edges in the primitive cell, in our DFT code (130 atoms): 38 s on one H100.", "r²SCAN in our DFT code: both charges' relaxations, the points of both curves, and the searches for lower electronic states (129 atoms): 736 s on 32 vCPUs (AMD EPYC 9755).", "r²SCAN relaxation of the perfect supercell, and band edges in the primitive cell, in our DFT code (130 atoms): 18 s on 32 vCPUs (Intel Xeon)."]}